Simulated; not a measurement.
{"formula": "Ca2LaPd", "space_group": "Pnma", "property": "Bader charges", "method": {"name": "r²SCAN, with Bader's analysis of the density", "program": "our DFT code", "known_error": "In our tests on over 100 crystals, our DFT code's and VASP's mean charges of an element differed by 0.01 e in the median, and by about 0.3 e at most, in perchlorates, where our DFT code's match a calculation with all the electrons."}, "notes": ["A Bader charge is not an oxidation state: in a salt it's usually smaller, and in an alloy it also counts how the atoms share the space.", "Our own script averages the atoms' charges, and gives any maximum of the density on a bond between two like atoms of a non-metal or metalloid to those atoms.", "Electrons between the atoms, as in an electride, count as an atom's unless the density has a maximum there."], "caution": "The crystal's structure or ground state is in some doubt; see the notes after the results.", "values": {"mean_charges_e": {"Ca": 1.16, "La": 0.12, "Pd": -2.44}, "mean_basin_volumes_Å3": {"Ca": 18.8, "La": 45.6, "Pd": 45.6}}, "structure": {"cell": {"a": 7.609, "b": 10.207, "c": 6.635}, "sites": [["Ca", "8d", 0.1734, 0.0679, 0.1659], ["La", "4c", 0.0422, 0.25, 0.6434], ["Pd", "4c", 0.3777, 0.25, 0.4553]], "relaxed_in": "r²SCAN", "starting_structure": "a calculated one from the Alexandria database"}, "ground_state": {"method": "r²SCAN", "program": "our DFT code", "energy_above_hull_meV_per_atom": 36, "magnetic_order": "ferromagnetic", "kind_of_order_is_decided_in_this_method": false}, "notes_on_the_results": {"notes": ["The remaining notes are on the crystal's structure and ground state.", "The magnetic order is undecided, since a rougher run with opposed spins, which are slight within the atomic spheres, ended near or below parallel spins and wasn't followed up. DFT often gives a metal weak moments that the real one lacks, so this one's may not be real."]}, "run_times": {"this_property": ["Our DFT code, r²SCAN single point with Bader charges (16 atoms, 180 k-points, spin-polarised): 71 s on 16 vCPUs (AMD EPYC)."]}}